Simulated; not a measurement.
{"formula": "Sn5SbTe4", "space_group": "I4/mmm", "property": "relaxed structure and formation energy", "method": {"name": "r²SCAN+rVV10", "program": "our DFT code", "known_error": "On compounds with a large volume per atom in our tests, it missed measured formation enthalpies by 0.06 eV per atom and volumes by 1.7% on average. Its competing phases and elements may have used any of our builds. Put on one zero, their energies agreed within 0.13 meV per atom in nine of ten, but about one magnetic run in fifty ended in another state."}, "notes": ["A learned potential took the relaxation's first steps, and DFT finished it. No distortion of lower symmetry was looked for, except any that an order of spins or orbitals brings, so the crystal may be unstable against one.", "The values with spin–orbit coupling rest on a further run, with no atom moved. All the others leave it out. In our tests on six compounds, our DFT code and VASP differed by 0.01 eV per atom on average in the coupling's effect on the formation energy.", "The hull is built from a list of measured and predicted phases of these elements, in the same method. Most of those were relaxed by a learned potential and then loosely by DFT, which in a few left the potential's cell as it was.", "The states at the Fermi level are averaged over about 0.1 eV.", "A label such as Sn1 counts that element's sites, in the structure's order.", "The formation energy is relative to grey Sn, rhombohedral Sb and trigonal Te.", "Our list of phases has no other structure of this formula, so none was compared."], "values": {"formation_energy_eV_per_atom": -0.213, "energy_above_hull_meV_per_atom": 17, "cohesive_energy_eV_per_atom": 3.23, "band_gap_eV": 0.0, "states_at_fermi_level_per_eV_per_atom": 0.24, "unenhanced_sommerfeld_coefficient_mJ_per_K2_per_mol_of_atoms": 0.58, "density_g_per_cm3": 6.59, "volume_Å3_per_atom": 30.9, "magnetic_order": "none", "formation_energy_with_spin_orbit_eV_per_atom": -0.202, "band_gap_with_spin_orbit_eV": 0.0, "states_at_fermi_level_with_spin_orbit_per_eV_per_atom": 0.25, "dimensions_of_bonding": 3, "is_polar": false, "nearest_neighbours_Å": {"Sn–Sb": 3.06, "Sn–Te": 3.13}, "neighbours": {"Sn1": "4 Sb at 3.13 Å and 2 Te at 3.15 Å", "Sn2": "6 Te (5 at 3.13 and 1 at 3.21 Å) [SnTe₆ octahedron]", "Sn3": "1 Sb at 3.06 Å and 5 Te (4 at 3.13 and 1 at 3.25 Å)", "Sb": "6 Sn (2 at 3.06 and 4 at 3.13 Å) [octahedron]", "Te1": "6 Sn (4 at 3.13, 1 at 3.15 and 1 at 3.21 Å)", "Te2": "6 Sn (5 at 3.13 and 1 at 3.25 Å)"}, "lowest_mixture_of_other_formulas": [{"formula": "SnTe", "space_group": "Fm-3m", "share_of_atoms": 0.8, "formation_energy_eV_per_atom": -0.283, "structure_is_from": "the Materials Project"}, {"formula": "SnSb", "space_group": "C2/m", "share_of_atoms": 0.2, "formation_energy_eV_per_atom": -0.014, "structure_is_by_analogy": true}], "energy_above_that_mixture_meV_per_atom": 17}, "structure": {"cell": {"a": 4.423, "c": 31.597}, "sites": [["Sn", "2a", 0, 0, 0], ["Sn", "4e", 0, 0, 0.2011], ["Sn", "4e", 0, 0, 0.4031], ["Sb", "2b", 0, 0, 0.5], ["Te", "4e", 0, 0, 0.0995], ["Te", "4e", 0, 0, 0.3003]], "relaxed_in": "r²SCAN+rVV10", "before_relaxation": {"source": "a calculated one from the Alexandria database", "space_group": "I4/mmm", "cell": {"a": 4.464, "c": 32.042}, "sites": [["Sn", "2a", 0, 0, 0], ["Sn", "4e", 0, 0, 0.2008], ["Sn", "4e", 0, 0, 0.403], ["Sb", "2b", 0, 0, 0.5], ["Te", "4e", 0, 0, 0.1005], ["Te", "4e", 0, 0, 0.3003]]}}, "notes_on_the_results": {"notes": ["Through its 2 Te, Sn1 shares corners with 10 Sn (Sn–Te–Sn 88 to 180°). Through its 6 Te, Sn2 shares edges with 12 Sn, and corners with 6 Sn (Sn–Te–Sn 178 to 180°). Through its 5 Te, Sn3 shares edges with 8 Sn, and corners with 9 Sn (Sn–Te–Sn 88 to 180°). That count leaves out Sb.", "The relaxed crystal is itself among the listed phases, one from Alexandria.", "No lower state came from starting with parallel or opposed spins."]}, "run_times": {"relaxation_and_ground_state": ["The learned potential PET-MAD, first guess at the structure, which DFT may not use (10 atoms): 18 s on 4 vCPUs (AMD EPYC).", "Our DFT code, r²SCAN+rVV10 single point, 9 runs: from 7 s (10 atoms, 128 k-points, light settings) to 84 s (20 atoms, 100 k-points, spin-polarised, light settings) on 4 vCPUs, summing to 3.8 min.", "Our DFT code, r²SCAN+rVV10 relaxation (10 atoms, 144 k-points, 5 steps): 22 s on 4 vCPUs (Intel Xeon 6975P-C).", "Our DFT code, r²SCAN+rVV10 single point with band energies (10 atoms, 243 k-points, bands at 91 k-points): 20 s on 4 vCPUs (Intel Xeon 6975P-C).", "Our DFT code, r²SCAN+rVV10 single point with density of states (10 atoms, 81 k-points, 648-point k-mesh for the density of states): 32 s on 4 vCPUs (Intel Xeon Platinum 8124M).", "Our DFT code, r²SCAN+rVV10+SOC single point with density of states (10 atoms, 81 k-points, 648-point k-mesh for the density of states): 4 s on one H100 GPU.", "Together these used 21 vCPU-minutes and 4 s of an H100."]}}